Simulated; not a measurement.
{"formula": "BaLaAsO", "space_group": "Pmc2_1", "property": "relaxed structure and formation energy", "method": {"name": "r²SCAN+rVV10", "program": "dft"}, "notes": ["A learned potential took the relaxation's first steps, and DFT finished it. No distortion of lower symmetry was looked for, except any that an order of spins or orbitals brings, so the crystal may be unstable against one.", "The hull is built from a list of measured and predicted phases of these elements, in the same method. Most of those were relaxed by a learned potential and then loosely by DFT, which in a few left the potential's cell as it was.", "Our list of phases has no other structure of this formula, so none was compared."], "caution": "Some of these results are doubtful; see the notes after them.", "structure": {"cell": {"a": 4.553, "b": 7.284, "c": 7.125}, "sites": [["Ba", "2a", 0, 0.1362, 0], ["La", "2b", 0.5, 0.4733, 0.3065], ["As", "2a", 0, 0.314, 0.5569], ["O", "2b", 0.5, 0.2901, 0.0389]], "relaxed_in": "r²SCAN+rVV10", "before_relaxation": {"source": "a calculated one from the Open Quantum Materials Database", "space_group": "Pmc2_1", "cell": {"a": 4.569, "b": 7.316, "c": 7.148}, "sites": [["Ba", "2a", 0, 0.1349, 0], ["La", "2b", 0.5, 0.471, 0.3141], ["As", "2a", 0, 0.3128, 0.5644], ["O", "2b", 0.5, 0.2933, 0.0456]]}}, "values": {"formation_energy_eV_per_atom": -2.31, "energy_above_hull_meV_per_atom": 129, "cohesive_energy_eV_per_atom": 5.4, "band_gap_eV": 0.82, "gap_is_direct": true, "least_direct_gap_eV": 0.82, "density_g_per_cm3": 5.16, "volume_Å3_per_atom": 29.54, "magnetic_order": "none", "dimensions_of_bonding": 3, "is_polar": true, "nearest_neighbours_Å": {"La–O": 2.33, "Ba–O": 2.55, "La–As": 3.12}, "neighbours": {"Ba": "2 O at 2.55 Å (126° apart) and 2 As at 3.30 and 3.41 Å [BaO₂As₂, with angles of 86, 115, 119 and 126°; 1 more As at 4.03 Å]", "La": "2 O at 2.33 and 2.39 Å (169° apart) and 4 As (2 at 3.12 and 2 at 3.28 Å) [LaO₂As₄ octahedron, angles 80 to 105°]", "As": "4 La (2 at 3.12 and 2 at 3.28 Å) and 2 Ba at 3.30 and 3.41 Å", "O": "2 La at 2.33 and 2.39 Å and 2 Ba at 2.55 Å"}, "shortest_distances_of_other_pairs_Å": {"La–La": 3.58, "Ba–La": 3.9}, "lowest_mixture_of_other_formulas": [{"formula": "Ba3LaAs3", "space_group": "R3c", "share_of_atoms": 0.583, "formation_energy_eV_per_atom": -1.512, "structure_is_from": "our own calculations"}, {"formula": "La2O3", "space_group": "P-3m1", "share_of_atoms": 0.417, "formation_energy_eV_per_atom": -3.738, "structure_is_from": "the Materials Project"}], "energy_above_that_mixture_meV_per_atom": 129}, "notes_on_the_results": {"notes": ["In a separate calculation of its elastic constants at 0 K, a strain lowered the structure's energy, so it came out mechanically unstable. These values are for it undistorted.", "Through its 2 As and 2 O, Ba shares edges with 2 La, and corners with 4 Ba (Ba–As/O–Ba 75 to 126°) and 8 La. Through its 4 As and 2 O, La shares faces with 2 La, edges with 2 Ba and 2 La, and corners with 8 Ba and 4 La (La–As–La 130°).", "The formation energy is relative to bcc Ba, double hcp La, grey As and O₂ molecules.", "No moments survive from a start with parallel spins.", "The band gap is direct, at Γ.", "At its size, the gap in r²SCAN+rVV10 is typically 20 to 40% too narrow, by our tests, and can be under half the real one."], "on_the_method": {"known_error": "On compounds with a large volume per atom in our tests, it missed measured formation enthalpies by 0.06 eV per atom and volumes by 1.7% on average. Its competing phases and elements may have used any of our builds. Put on one zero, their energies agreed within 0.13 meV per atom in nine of ten, but about one magnetic run in fifty ended in another state."}}, "run_times": {"relaxation_and_ground_state": ["The learned potential PET-MAD, first guess at the structure, which DFT may not use (8 atoms): 15 s on 4 vCPUs (AMD EPYC).", "r²SCAN+rVV10 single point, 3 runs (8 atoms): from 20 s (192 k-points) to 24 s (48 k-points, spin-polarised) on 4 vCPUs (AMD EPYC), summing to 65 s.", "r²SCAN+rVV10 relaxation (8 atoms, 72 k-points, 6 steps): 31 s on 4 vCPUs (AMD EPYC).", "r²SCAN+rVV10 single point with band energies (8 atoms, 90 k-points, bands at 120 k-points): 11 s on 16 vCPUs (AMD EPYC).", "r²SCAN+rVV10 single point with band energies (8 atoms, 90 k-points, bands at 4 k-points): 14 s on 4 vCPUs (AMD EPYC).", "Together these used 11 vCPU-minutes."]}}